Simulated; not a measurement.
{"formula": "Ba2MnNbS6", "space_group": "R-3m", "property": "electric field gradients and quadrupole couplings", "method": {"name": "r²SCAN", "program": "dft", "known_error": "In our tests on 74 crystals, none a known magnet or with a U, 83 quadrupole couplings lay typically 10% from the measured ones, but small ones can be far off, and in four salts with nearly degenerate d orbitals Fe's Mössbauer splittings were mostly 1.6 to 3 times too large."}, "notes": ["The gradients are those of the magnetic state, whose order, uneven filling of the orbitals or slight distortion can give a site a gradient or an asymmetry that the structure's symmetry forbids. An NQR line leaves out the hyperfine field of that order, which would split it.", "The remaining notes are on the crystal's structure and ground state.", "Without a U, r²SCAN can turn an insulating sulfide or selenide with moments into a metal, as r²SCAN did GaV₄S₈ in our tests, though most such metals had no gap in HSE06 either.", "r²SCAN can give a metal moments that are too large, or that the real one lacks, and can choose the wrong order."], "caution": "Some of these results are doubtful; see the notes after them.", "values": {"sites": null}, "structure": {"cell": {"a": 6.836, "c": 34.364}, "sites": [["Ba", "6c", 0, 0, 0.1216], ["Ba", "6c", 0, 0, 0.2928], ["Mn", "6c", 0, 0, 0.4141], ["Nb", "3a", 0, 0, 0], ["Nb", "3b", 0, 0, 0.5], ["S", "18h", 0.1664, 0.8336, 0.6255], ["S", "18h", 0.1652, 0.8348, 0.4568]], "relaxed_in": "r²SCAN", "starting_structure": "a calculated one from the Alexandria database"}, "ground_state": {"method": "r²SCAN", "program": "dft", "energy_above_hull_meV_per_atom": 48, "magnetic_order": "antiferromagnetic"}, "notes_on_the_results": {"notes": ["The gradients are for atoms at rest. Vzz is the tensor's principal value of largest size, in 10²¹ V/m², and η its asymmetry. C_Q is the size of eQVzz/h, for ⁹³Nb, which has spin 9/2 and Q = −320 mb (Stone, IAEA, INDC(NDS)-0833, 2021). A site's number counts its element's sites in the structure's order. None is given as a value, since a gradient at Nb didn't settle.", "The gradient at Nb1 didn't settle, since its Vzz of about −0.25 changes by 0.13 on a coarser mesh of k-points.", "At Nb2, Vzz = −3.47 along c and η = 0.01, so ⁹³Nb has C_Q = 26.8 MHz and its highest NQR line at 4.47 MHz.", "By Löwdin's projections, Nb2's d orbitals hold 3.79 electrons, and dxy + dx²−y² − (dxz + dyz)/2 − dz² is −0.09, with z along the axis of Vzz. These counts move charge from anions to cations, so they compare only between sites with like neighbours, and to about 0.03 electron. A positive imbalance makes Vzz more positive, but uneven p orbitals, which aren't counted, often outweigh it.", "Vzz at other sites: Ba1 +3.87, Ba2 +1.51, Mn −0.30, S1 +6.41, S2 +5.68 to +5.90. Vzz at Mn is unsure, since it changes much with the k-points.", "At another element's site that isn't called unsure, a coarser mesh of k-points may change the gradient by up to a quarter, or by 0.04 × 10²¹ V/m² where it is small."]}, "run_times": {"this_property": ["r²SCAN single point with electric field gradients, 2 runs (40 atoms, spin-polarised): 49 s (72 k-points) and 91 s (128 k-points) on 16 vCPUs (AMD EPYC).", "r²SCAN single point (40 atoms, 128 k-points, spin-polarised): 3.0 min on 16 vCPUs (AMD EPYC).", "Together these used 86 vCPU-minutes."]}}